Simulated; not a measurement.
{"formula": "Li4Fe2WTeO12", "space_group": "P1", "property": "magnetic ordering temperature, exchange couplings and magnons", "method": {"name": "r²SCAN+U (U = 2.5 eV on Fe and 3 eV on W) fit to collinear orders' energies, with a classical Monte Carlo", "program": "The DFT code and UppASD 6.0.2", "known_error": "On oxides and fluorides with a U it was mostly too low, and came within a quarter of the measured ordering temperature for 7 of 9 in our first test but only 1 of 11 in a second, where it gave 0.1 to 2 times the measured one, and it was far too high for a ferromagnetic iodide."}, "notes": ["The couplings are from the energies of collinear orders, with the relaxed crystal held. 27 runs were made, in cells of up to 40 atoms. The k-meshes have 48 to 96 points.", "The magnons are from linear spin-wave theory without anisotropy.", "The Curie–Weiss temperature is much rougher than an ordering temperature, and can have the wrong sign where couplings compete.", "A coupling's neighbours are the number of such pairs that an atom of its first site has, on average.", "With the same couplings, quantum spins S would have mean-field and Curie–Weiss temperatures (S + 1)/S times as large as these classical ones.", "With a U the couplings and magnons may still be too strong. Classical spins order too low, which can hide that in the temperature.", "An element's sites are numbered as they come in the structure.", "The values leave out spin–orbit coupling.", "The remaining notes are on the crystal's structure and ground state.", "In our tests on oxides, the gap in r²SCAN with a U missed measured ones by 0.5 eV on average, and was about as often too wide as too narrow.", "r²SCAN+U can choose the wrong magnetic order, or give one to a crystal that really has none."], "structure": {"cell": {"a": 5.108, "b": 5.298, "c": 7.233, "alpha": 84.86, "beta": 90.69, "gamma": 92.16}, "sites": [["Li", "1a", 0, 0, 0], ["Li", "1a", -0.0015, 0.005, 0.5012], ["Li", "1a", 0.4972, 0.5087, -0.0009], ["Li", "1a", 0.5092, 0.5044, 0.501], ["Fe", "1a", 0.0078, 0.5768, 0.7825], ["Fe", "1a", 0.5129, 0.067, 0.2917], ["W", "1a", 0.0058, 0.5734, 0.2807], ["Te", "1a", 0.5053, 0.0812, 0.7922], ["O", "1a", 0.1246, 0.5989, 0.04], ["O", "1a", 0.1818, 0.9082, 0.735], ["O", "1a", 0.1903, 0.2976, 0.3671], ["O", "1a", 0.3244, 0.781, 0.3587], ["O", "1a", 0.3408, 0.3987, 0.7395], ["O", "1a", 0.3776, 0.1048, 0.0476], ["O", "1a", 0.6355, 0.1071, 0.5425], ["O", "1a", 0.6913, 0.4012, 0.238], ["O", "1a", 0.6913, 0.7937, 0.874], ["O", "1a", 0.8141, 0.2842, 0.8661], ["O", "1a", 0.8419, 0.8958, 0.248], ["O", "1a", 0.8876, 0.6051, 0.5482]], "relaxed_in": "r²SCAN+U (U = 2.5 eV on Fe and 3 eV on W)", "starting_structure": "a calculated one from the Alexandria database"}, "values": {"neel_temperature_K": 61, "mean_field_temperature_K": 81, "curie_weiss_temperature_K": -27, "model_keeps_the_order": true, "magnon_bandwidth_meV": 15, "fastest_magnon_speed_km_per_s": 4.1, "slowest_magnon_speed_km_per_s": 3.0, "mean_spins_with_what_they_induce_μB": {"Fe1": 4.0, "Fe2": 4.0}, "chief_couplings": [{"pair": "Fe1–Fe2", "distance_Å": 4.91, "neighbours": 1, "spins": "parallel", "J_meV": 0.31}, {"pair": "Fe1–Fe2", "distance_Å": 4.94, "neighbours": 1, "spins": "opposed", "J_meV": -1.04}, {"pair": "Fe1–Fe2", "distance_Å": 5.02, "neighbours": 1, "spins": "parallel", "J_meV": 0.32}, {"pair": "Fe1–Fe2", "distance_Å": 5.1, "neighbours": 1, "spins": "opposed", "J_meV": -2.31}, {"pair": "Fe1–Fe2", "distance_Å": 5.22, "neighbours": 1, "spins": "parallel", "J_meV": 1.06}, {"pair": "Fe1–Fe2", "distance_Å": 5.29, "neighbours": 1, "spins": "parallel", "J_meV": 0.5}, {"pair": "Fe1–Fe2", "distance_Å": 5.39, "neighbours": 1, "spins": "opposed", "J_meV": -3.1}, {"pair": "Fe1–Fe2", "distance_Å": 5.39, "neighbours": 1, "spins": "opposed", "J_meV": 1.08}, {"pair": "Fe1–Fe1", "distance_Å": 5.11, "neighbours": 2, "spins": "opposed", "J_meV": -3.52}, {"pair": "Fe1–Fe1", "distance_Å": 5.3, "neighbours": 2, "spins": "opposed", "J_meV": -2.2}, {"pair": "Fe1–Fe1", "distance_Å": 7.23, "neighbours": 2, "spins": "parallel", "J_meV": 2.02}, {"pair": "Fe1–Fe1", "distance_Å": 7.23, "neighbours": 2, "spins": "parallel", "J_meV": 0.72}, {"pair": "Fe2–Fe2", "distance_Å": 5.11, "neighbours": 2, "spins": "opposed", "J_meV": -2.02}, {"pair": "Fe2–Fe2", "distance_Å": 7.23, "neighbours": 2, "spins": "parallel", "J_meV": 0.72}, {"pair": "Fe2–Fe2", "distance_Å": 7.23, "neighbours": 2, "spins": "parallel", "J_meV": 0.45}]}, "ground_state": {"method": "r²SCAN+U", "program": "dft", "energy_above_hull_meV_per_atom": 105, "magnetic_order": "antiferromagnetic"}, "notes_on_the_results": {"notes": ["They are fitted to E = −Σ J e·e over pairs of unit vectors, so a positive J favours parallel spins. There are 16 couplings, out to 7.2 Å, which take in those of longer bonds. Of the couplings, 1 is too small to tell from none, and taken as none. The fit misses the energies by 0.10 meV per spin, where those energies span 17 meV per spin.", "All of one atom's couplings add up to: Fe1 +24.5, Fe2 +13.9 meV. In such a sum each counts as positive where it favours this order. In the model, parallel spins lie 13 meV per spin above this order, with the structure held.", "In the model this order is stable against every small turn, so no spiral, canting or other order lies lower."]}, "run_times": {"this_property": ["r²SCAN+U single point, 27 runs (spin-polarised): from 29 s (20 atoms, 96 k-points) to 1.7 min (40 atoms, 54 k-points) on 16 vCPUs (Intel Xeon), summing to 28 min.", "UppASD, classical Heisenberg Monte Carlo temperature scan with the model's ground state and spin waves (4 spins and 30 couplings per cell, supercells of some thousands of spins): 24 s on 16 vCPUs (AMD EPYC).", "Together these used 7.7 vCPU-hours."]}}